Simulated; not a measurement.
{"formula": "CsPu2F8", "space_group": "C2/m", "property": "plasma frequency and Fermi velocity", "method": {"name": "r²SCAN+U (U = 1 eV on Pu)", "program": "The DFT code and BoltzTraP2 26.3.1", "known_error": "In our tests on 28 metals, its plasma frequencies missed the measured ones by 13% in the median and were mostly too high, most of all in the magnets Fe and FeSn, at 1.7 and 2.6 times the measured."}, "notes": ["BoltzTraP2 interpolated the bands from 886 irreducible k-points. The sums over the Fermi surface are at 300 K, without spin–orbit coupling. The plasma frequency is Drude's, unscreened. All electrons are taken to have one mean free path λ, which isn't calculated. Correlations that make electrons heavier are left out.", "In reality an actinide's 5f bands are much changed by spin–orbit coupling and by correlation, which are left out, so these figures are only a rough guide wherever those bands reach the Fermi level.", "These figures depend on the U, and this method can leave a real Mott insulator metallic.", "These are the figures of the magnetic order that is given, and can change much with that order.", "The remaining notes are on the crystal's structure and ground state.", "r²SCAN+U can choose the wrong magnetic order, or give one to a crystal that really has none."], "caution": "Some of these results are doubtful; see the notes after them.", "values": {"plasma_frequency_eV": 0.18, "rms_fermi_velocity_1e5_m_per_s": 0.18, "resistivity_times_mean_free_path_1e-16_ohm_m2": 327, "lowest_plasma_frequency_eV": 0.04, "highest_plasma_frequency_eV": 0.3, "resistivity_times_mean_free_path_along_best_axis_1e-16_ohm_m2": 133, "resistivity_times_mean_free_path_along_worst_axis_1e-16_ohm_m2": null, "spin_polarisation_of_current_percent": 100}, "structure": {"cell": {"a": 7.163, "b": 11.283, "c": 4.505, "beta": 96.24}, "sites": [["Cs", "2a", 0, 0, 0], ["Pu", "4h", 0, 0.3265, 0.5], ["F", "4g", 0, 0.2756, 0], ["F", "4i", 0.4052, 0, 0.2527], ["F", "8j", 0.1887, 0.1515, 0.5625]], "relaxed_in": "r²SCAN+U (U = 1 eV on Pu)", "starting_structure": "a calculated one from the Alexandria database"}, "ground_state": {"method": "r²SCAN+U", "program": "dft", "energy_above_hull_meV_per_atom": 0, "magnetic_order": "ferromagnetic", "kind_of_order_is_decided_in_this_method": false}, "notes_on_the_results": {"notes": ["The plasma frequency is 0.30 eV along c, 0.08 along b and 0.04 normal to the bc plane, with a root mean square of 0.18.", "The resistivity times λ is 133 × 10⁻¹⁶ Ω m² along c, 865 along b and 2100 normal to the bc plane, with a harmonic mean of 327. A product of over 999 isn't given as a value, since it is only rough, and the k-mesh's noise can make it far too low.", "The mean plasma frequency is 0.18 eV for the majority spin and 0.00 eV for the minority spin, which add in squares. In these sums the two spins have 0.61 and 0.00 states per eV and atom. With one relaxation time, the current's spin polarisation is 100%, in favour of the majority spin.", "A plasma frequency under 0.2 eV may be mostly the k-mesh's noise.", "The remaining notes are on the crystal's structure and ground state.", "The ground state's moments on plutonium are the spins alone, without the orbital moments that spin–orbit coupling brings. The real moments on plutonium, and their order, may be quite different, or they may vanish.", "The magnetic order is undecided, since the lowest states are too close to rank with confidence.", "The ground state's Fermi level lies about 0.1 eV above a gap of about 1.4 eV, with 1 electron between them for every 11 atoms, and less than 0.1 eV below a gap of about 0.6 eV, with 1 hole between them for every 11 atoms.", "The crystal comes out as a metal with its U, which suits insulators: a U favours moments, and an order of charges or orbitals that would open a gap can be missed."]}, "run_times": {"this_property": ["r²SCAN+U single point with band energies, 5 runs (11 atoms, 768 k-points, spin-polarised): from 49 s (bands at 125 k-points) to 3.4 min (bands at 886 k-points) on 16 vCPUs, summing to 9.4 min.", "BoltzTraP2, band interpolation and Boltzmann transport, 3 runs (11 atoms, 2 bands): from 3 s (125 irreducible k-points) to 6 s (886 irreducible k-points) on 4 vCPUs (AMD EPYC), summing to 12 s.", "Together these used 2.5 vCPU-hours."]}}